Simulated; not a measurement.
{"formula": "ZrO2", "space_group": "Pca2_1", "property": "point defect", "of": {"defect": "Ti on Zr's site"}, "method": {"name": "r²SCAN supercell at one k-point, searched from several starting structures in PBEsol, relaxed in VASP, given its energies by single points in our DFT code, corrected for its size, and set against HSE06's band edges, with VASP's changes of energy in a larger supercell of 192 atoms", "program": "VASP 6.6.1 for the supercells' structures, with our DFT code for their energies, our DFT code for the band edges and the permittivity, and pydefect 0.10.1 for the correction", "known_error": "This sort of defect wasn't checked systematically, but donors' levels deeper than 0.1 eV were 0.4 eV from measured ones on average, and anion vacancies' 0.6 eV; formation energies were 0.5 eV off for Schottky and Frenkel pairs, nearly all in halides, and a like calculation of neutral oxygen vacancies was 0.8 eV off; those tests had no larger supercell. This method failed a later check on 3d metals on a host atom's site, though it would have passed without the cases in Ge. It missed 8 of 35 measured levels, and we allowed at most a fifth. With each missed one put at a band edge, it was off by 19% of the gap on average, and a guess of mid-gap by 23%. That leaves out 10 more, which it hadn't been run for. Of the 19 in hosts other than Ge it missed 1, and was off by 10%, against that guess's 24%. All those tests but the oxygen vacancies' had VASP's energies for the supercells, and not our DFT code's. The cells weren't relaxed again in our DFT code, which would usually change the energies only slightly. A capture's relaxation and emission peak are more sensitive to that."}, "notes": ["Charges from +2 to −2 were calculated, in a supercell of 96 atoms whose images lie 10.6 Å apart. There, at one mean-value k-point, away from Γ, VASP relaxed 43 defect structures with PBEsol, and then, with r²SCAN, the best at each charge that the defect held. A relaxation stops, often at its first step in the second functional, once it is predicted to gain under 4 meV more in the first or 8 meV in the second, and that gain is counted. One that runs out of steps may have up to 50 meV left. The size correction (after Kumagai and Oba) uses a static permittivity of 22 to 28 by axis.", "Where Ti has a partly filled d or f shell, its levels are less sure, since r²SCAN misplaces such a shell.", "The remaining notes are on the crystal's structure and ground state.", "The gap in r²SCAN is typically 20 to 30% too narrow, by our tests."], "values": {"host_band_gap_eV": 5.5, "stable_charges": [2, 0, -1, -2], "transition_levels": [{"charges": "+2/0", "above_valence_band_eV": 0.92, "below_conduction_band_eV": 4.57}, {"charges": "0/-1", "above_valence_band_eV": 4.03, "below_conduction_band_eV": 1.46}, {"charges": "-1/-2", "above_valence_band_eV": 4.88, "below_conduction_band_eV": 0.62}], "formation_energy_with_fermi_level_at_valence_band_top_eV": {"+2": -1.25, "0": 0.59, "-1": 4.62, "-2": 9.5}, "formation_energy_with_fermi_level_in_mid_gap_eV": 0.59, "growth_for_these_energies": {"favours_the_defect": "most", "chemical_potentials_from_elements_at_0_K_eV": {"Ti": -7.8, "Zr": -8.98}, "in_equilibrium_with": ["solid ZrTiO₄ from Alexandria"]}, "unpaired_electrons": {"+2": 0, "0": 0, "-1": 1, "-2": 2}, "capture_of_a_carrier": {"charge_before": -1, "captures": "hole", "zero_phonon_line_eV": 4.03, "relaxation_energy_eV": 0.9, "mean_phonon_energy_meV": 72, "huang_rhys_factor": 12.4, "classical_barrier_to_nonradiative_capture_eV": 2.74, "emission_peak_if_radiative_eV": 3.13, "emission_width_at_300_K_eV": 0.64}}, "structure": {"cell": {"a": 5.287, "b": 5.073, "c": 5.098}, "sites": [["Zr", "4a", 0.0306, 0.2336, 0], ["O", "4a", 0.1342, 0.4323, 0.3582], ["O", "4a", 0.2294, 0.9637, 0.7512]], "relaxed_in": "r²SCAN", "starting_structure": "a calculated one from the Materials Project"}, "ground_state": {"method": "r²SCAN", "program": "our DFT code", "energy_above_hull_meV_per_atom": 17, "magnetic_order": "none"}, "notes_on_the_results": {"notes": ["Aligned by the mean electrostatic potential, HSE06's valence-band top lies 0.73 eV below r²SCAN's, and its conduction-band bottom 0.38 eV above r²SCAN's, whose gap is 4.39 eV with the supercell's settings. Unless it is said below, a deep level stays put while those edges move, so its depth changes by that edge's shift.", "The formation energies and levels are from single points in our DFT code with r²SCAN, at the same k-point, on the structures that VASP relaxed: the perfect cell's and the defect's at charges of +2, 0, −1 and −2, and also as the trapped hole distorts it. The elements' energies are our DFT code's too, as the chemical potentials are. The structures, the spins, the orbitals that decide which states count, the changes in the larger supercell and the relaxation that follows a capture are VASP's. So are r²SCAN's own gap and band edges above, and the energy by which the perfect crystal traps a carrier, which therefore compares only roughly with the energies here.", "With r²SCAN, VASP also relaxed the states that are stable or nearly so in a larger supercell, of 192 atoms whose images lie 14.4 Å apart, and corrected them likewise. That changed their energies by 0.00 eV at +2, +0.01 eV at +1 with the hole trapped, −0.01 eV at 0, +0.01 eV at −1 and −0.01 eV at −2. The results include those changes, while the structures, the relaxation that follows a capture and any other state's energy are the first cell's. Counting from the valence-band top, the first cell alone gave (+2/0) at 0.93 eV; (0/−1) at 4.01 eV; (−1/−2) at 4.90 eV.", "The level (+2/0) takes more than one electron at once (negative U), and there the charge +1 lies 0.28 eV higher with its hole self-trapped (and its self-interaction taken out).", "At a charge of 0, it has 7 O at 1.86 to 2.39 Å, where Zr had 7 O at 2.04 to 2.27 Å. At a charge of −1, with one unpaired electron and 91% of the atoms' spin on one Ti, it has 7 O at 2.00 to 2.43 Å, where Zr had 7 O at 2.04 to 2.27 Å. At a charge of +2, it has 7 O at 1.88 to 2.27 Å, where Zr had 7 O at 2.04 to 2.27 Å, and lies 0.4 Å off the site, and one O atom has moved 1.0 Å off its site. At a charge of −2, with two unpaired electrons and 81% of the atoms' spin on one Ti, it has 7 O at 2.13 to 2.43 Å, where Zr had 7 O at 2.04 to 2.27 Å.", "At a charge of −1 the defect can capture a hole from the valence-band top, which frees 4.03 eV. The atoms then move, by 1.4 amu^½ Å in mass-weighted distance, and give 0.90 eV to phonons, so the emission peaks at 3.13 eV. Of that relaxation, 0.30 eV is the correction for the cell's size, mostly for the ions' polarisation beyond it. The motion and its forces are only those within the cell. By the forces that set off that motion, the phonons' mean energy is 72 meV, and so the Huang–Rhys factor is 12. That makes the band 0.60 eV wide at half its height in the cold, and 0.64 eV at 300 K. The two states' parabolas cross 2.7 eV up, which is the classical barrier to capture without light. Any error in HSE06's gap passes into these energies. Stiff modes rule the phonons' mean energy, so the Huang–Rhys factor is a lower bound. The hole is taken from its band's edge, though by this method it first traps itself in this crystal, by 0.52 eV, which would lower the zero-phonon line by as much. In our tests in GaN, this method's emission peaks were 0.15 to 0.9 eV too low.", "With the Fermi level at the valence-band top, the formation energy is −0.05 eV at a charge of +1. By these runs that charge is never stable.", "O₂ is taken as no richer than at 1000 K and 1 bar, and all else is at 0 K. With the Fermi level less than 0.63 eV above the valence-band top, or less than 0.87 eV below the conduction-band bottom, its energy is below zero, so it would form until it had pushed the Fermi level back.", "By this method, but for the move of the valence-band top to HSE06's, the last hole at a charge of +2 is bound hardly more deeply, if at all, than one that traps itself in the perfect crystal, which gains 0.52 eV with its self-interaction avoided. So it may belong or pass to the host, and that charge may not be stable. Each charge's spin was chosen in PBEsol, at a k-point that splits degenerate levels, so a higher one may be the true one. An electron that might trap itself beside it wasn't sought. This Ti has no valence electron left to give once the defect's charge is 0, so at +2 the further holes are on the host's atoms, some of which may have formed a new bond. Only the nearest neighbours are listed, so longer bonds may be left out. HSE06 often makes so wide a gap too narrow, by a few tenths of an eV or, in the widest, by over 2 eV, so levels may lie further from one edge or both than is given, and one just inside the true gap may be missed. The edges' error also passes into the formation energies of charged states, and of those with a shallow or localised carrier.", "The remaining notes are on the crystal's structure and ground state.", "The crystal lies 17 meV per atom above another structure of this formula, a measured one (COD 2300296) in space group P2_1/c."]}, "run_times": {"this_property": ["Our DFT code, r²SCAN single point, 7 runs: from 4 s (12 atoms, 72 k-points) to 3.5 min (96 atoms, 1 k-point, spin-polarised, charged cell) on 4 vCPUs, summing to 11 min.", "Our DFT code, HSE06 single point with band energies (12 atoms, 36 k-points, bands at 8 k-points): 55 s on 16 vCPUs (Intel Xeon).", "Our DFT code, r²SCAN single point with band energies, 2 runs (12 atoms, 128 k-points): 6 s (bands at 4 k-points) and 25 s (bands at 18 k-points) on 4 vCPUs.", "Our DFT code, r²SCAN DFPT Γ-point phonons, permittivity and Born charges with their ground state (12 atoms, 72 k-points, further k-points of its own for the field's response): 13 s on 16 vCPUs (AMD EPYC).", "pydefect, finite-size charge corrections, 58 runs: 2 to 7 s each on 4 vCPUs, summing to 2.4 min.", "Its runs, timed or not, include those on the perfect crystal, and any on an element, but not those behind its hull of competing phases."]}}